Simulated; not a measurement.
{"formula": "InP", "space_group": "F-43m", "property": "point defect", "of": {"defect": "Ce on In's site"}, "method": {"name": "r²SCAN+rVV10 supercell at one k-point, searched from several starting structures in PBEsol, corrected for its size, and set against HSE06's band edges, with the energies of the states that are stable or nearly so from a larger supercell of 128 atoms", "program": "VASP 6.6.1, with our DFT code for the band edges and the permittivity, and pydefect 0.10.1 for the correction", "known_error": "Levels of a 4f shell weren't checked against measurement, but in r²SCAN Eu's lay 1.1 and 2.9 eV nearer the valence band, in two crystals, than an empirical model of spectra puts them; formation energies were 0.5 eV off for Schottky and Frenkel pairs, nearly all in halides, and a like calculation of neutral oxygen vacancies was 0.8 eV off; those tests had no larger supercell."}, "notes": ["Charges from +1 to −3 were calculated, in a supercell of 54 atoms whose images lie 12.5 Å apart. There, at one mean-value k-point, away from Γ, VASP relaxed 22 defect structures with PBEsol, and then, with r²SCAN+rVV10, the best at each charge that the defect held. A relaxation stops, often at its first step in the second functional, once it is predicted to gain under 4 meV more in the first or 8 meV in the second, and that gain is counted. One that runs out of steps may have up to 50 meV left. The size correction (after Kumagai and Oba) uses a static permittivity of 12.5.", "Where Ce has a partly filled d or f shell, its levels are less sure, since r²SCAN misplaces such a shell. Spin–orbit coupling is left out, though it is strong in the f shell of Ce.", "Only the nearest neighbours are listed, so longer bonds may be left out."], "caution": "Some of these results are doubtful; see the notes after them.", "structure": {"cell": {"a": 5.886}, "sites": [["In", "4a", 0, 0, 0], ["P", "4c", 0.25, 0.25, 0.25]], "relaxed_in": "r²SCAN+rVV10", "starting_structure": "a measured one from the Crystallography Open Database"}, "values": {"host_band_gap_eV": 1.42, "stable_charges": [1, 0], "transition_levels": [{"charges": "+1/0", "above_valence_band_eV": 0.25, "below_conduction_band_eV": 1.16}], "formation_energy_with_fermi_level_at_valence_band_top_eV": {"+1": 1.79, "0": 2.04}, "formation_energy_with_fermi_level_in_mid_gap_eV": 2.04, "growth_for_these_energies": {"favours_the_defect": "most", "chemical_potentials_from_elements_at_0_K_eV": {"Ce": -2.76, "In": 0.0}, "in_equilibrium_with": ["solid CeP from the Materials Project"]}, "unpaired_electrons": {"+1": 0, "0": 1}, "capture_of_a_carrier": {"charge_before": 1, "captures": "electron", "zero_phonon_line_eV": 1.16, "relaxation_energy_eV": 0.14, "mean_phonon_energy_meV": 34, "huang_rhys_factor": null, "classical_barrier_to_nonradiative_capture_eV": 1.79, "emission_peak_if_radiative_eV": 1.02, "emission_width_at_300_K_eV": 0.22}}, "ground_state": {"method": "r²SCAN+rVV10", "program": "our DFT code", "energy_above_hull_meV_per_atom": 0, "magnetic_order": "none"}, "notes_on_the_results": {"notes": ["Aligned by the mean electrostatic potential, HSE06's valence-band top lies 0.23 eV below r²SCAN+rVV10's, and its conduction-band bottom 0.12 eV above r²SCAN+rVV10's, whose gap is 1.06 eV with the supercell's settings. Unless it is said below, a deep level stays put while those edges move, so its depth changes by that edge's shift.", "With r²SCAN+rVV10, VASP also relaxed the states that are stable or nearly so in a larger supercell, of 128 atoms whose images lie 16.6 Å apart, and corrected them likewise. That changed their energies by +0.08 eV at +1 and −0.05 eV at 0. The results include those changes, while the structures, the relaxation that follows a capture and any other state's energy are the first cell's. Counting from the valence-band top, the first cell alone gave (+1/0) at 0.38 eV. A still larger cell might move (+1/0) by up to as much again, either way.", "At a charge of +1, it has 4 P at 2.67 to 2.79 Å, where In had 4 P at 2.55 Å, and lies 0.5 Å off the site. At a charge of 0, with one unpaired electron and 94% of the atoms' spin on one Ce, it has 4 P at 2.74 to 2.89 Å, where In had 4 P at 2.55 Å, and lies 0.6 Å off the site.", "At a charge of +1 the defect can capture an electron from the conduction-band bottom, which frees 1.16 eV. The atoms then move, by 3.7 amu^½ Å in mass-weighted distance, and give 0.14 eV to phonons, so the emission peaks at 1.02 eV. Of that relaxation, 0.04 eV is the correction for the cell's size, mostly for the ions' polarisation beyond it. The motion and its forces are only those within the cell. By the forces that set off that motion, the phonons' mean energy is 34 meV, and so the Huang–Rhys factor is 4.3. That makes the band 0.16 eV wide at half its height in the cold, and 0.22 eV at 300 K. The two states' parabolas cross 1.8 eV up, which is the classical barrier to capture without light. Any error in HSE06's gap passes into these energies. Stiff modes rule the phonons' mean energy, and far softer ones the atoms' motion, so that Huang–Rhys factor can't be trusted. This isn't the light of a transition within Ce's own d or f shells, which wasn't calculated. In our tests in GaN, this method's emission peaks were 0.15 to 0.9 eV too low.", "With the Fermi level at the valence-band top, the formation energy is 4.79 eV at a charge of −1, 7.00 eV at −2 and 9.89 eV at −3. By these runs those charges are never stable, and in a larger cell the defect may not keep them.", "The remaining notes are on the crystal's structure and ground state.", "At its size, the gap in r²SCAN+rVV10 is typically 20 to 40% too narrow, by our tests, and can be under half the real one."]}, "run_times": {"this_property": ["Our DFT code, r²SCAN single point, 2 runs (2 atoms): 2 s (6×6×6 k-mesh) and 3 s (9×9×9 k-mesh) on 4 vCPUs (Intel Xeon).", "Our DFT code, r²SCAN single point with band energies, 3 runs (2 atoms): from 4 s (7×7×7 k-mesh, bands at 4 k-points) to 7 s (6×6×6 k-mesh, bands at 45 k-points) on 4 vCPUs, summing to 17 s.", "Our DFT code, HSE06 single point with band energies (2 atoms, 7×7×7 k-mesh, bands at 2 k-points): 11 s on 16 vCPUs (AMD EPYC).", "Our DFT code, r²SCAN DFPT Γ-point phonons, permittivity and Born charges with their ground state (2 atoms, 432 k-points, 2,000-point k-mesh for the density and further k-points of its own for the field's response): 14 s on 4 vCPUs (AMD EPYC).", "pydefect, finite-size charge corrections, 25 runs: 2 to 6 s each on 4 vCPUs, summing to 61 s.", "Its runs, timed or not, include those on the perfect crystal, and any on an element, but not those behind its hull of competing phases."]}}